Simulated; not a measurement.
{"formula": "V4O5(AsO4)2", "space_group": "P1", "property": "magnetic ordering temperature, exchange couplings and magnons", "method": {"name": "r²SCAN fit to collinear orders' energies, with a classical Monte Carlo", "program": "The DFT code and UppASD 6.0.2", "known_error": "On insulators in our tests, it came within a quarter of the measured ordering temperature for 8 of 17, and was mostly too high."}, "notes": ["These values belong to the calculated collinear order, which may well not be the real one, and another order would have others.", "The couplings are from the energies of collinear orders, with the relaxed crystal held. 23 runs were made, in cells of up to 38 atoms. The k-meshes have 48 to 96 points.", "The Curie–Weiss temperature is much rougher than an ordering temperature, and can have the wrong sign where couplings compete.", "A coupling's neighbours are the number of such pairs that an atom of its first site has, on average.", "With the same couplings, quantum spins S would have mean-field and Curie–Weiss temperatures (S + 1)/S times as large as these classical ones.", "An element's sites are numbered as they come in the structure.", "The remaining notes are on the crystal's structure and ground state.", "r²SCAN can choose the wrong magnetic order, or give one to a crystal that really has none."], "caution": "Some of these results are doubtful; see the notes after them.", "structure": {"cell": {"a": 4.938, "b": 4.955, "c": 8.803, "alpha": 79.54, "beta": 89.58, "gamma": 80.66}, "sites": [["V", "1a", 0, 0, 0], ["V", "1a", 0.1971, 0.1664, 0.3865], ["V", "1a", 0.4942, 0.2846, 0.7416], ["V", "1a", 0.7703, 0.8267, 0.3251], ["As", "1a", 0.5175, 0.4963, 0.0959], ["As", "1a", 0.952, 0.7339, 0.685], ["O", "1a", 0.0302, 0.039, 0.2126], ["O", "1a", 0.1922, 0.619, 0.0416], ["O", "1a", 0.2384, 0.1371, 0.895], ["O", "1a", 0.2866, 0.6481, 0.7305], ["O", "1a", 0.3799, 0.2028, 0.5835], ["O", "1a", 0.4669, 0.8062, 0.4063], ["O", "1a", 0.5186, 0.266, 0.2646], ["O", "1a", 0.6775, 0.7675, 0.1193], ["O", "1a", 0.6867, 0.326, 0.9636], ["O", "1a", 0.7923, 0.9296, 0.8109], ["O", "1a", 0.8051, 0.4628, 0.6663], ["O", "1a", 0.9364, 0.9455, 0.5045], ["O", "1a", 0.9975, 0.4849, 0.3652]], "relaxed_in": "r²SCAN", "starting_structure": "a calculated one from the Materials Project"}, "values": {"neel_temperature_K": null, "mean_field_temperature_K": null, "curie_weiss_temperature_K": 198, "model_keeps_the_order": null, "magnon_bandwidth_meV": null, "mean_spins_with_what_they_induce_μB": {"V1": 1.0, "V2": 1.0, "V3": 1.0, "V4": 1.0}, "chief_couplings": [{"pair": "V1–V4", "distance_Å": 3.1, "neighbours": 1, "spins": "parallel", "J_meV": 3.1}, {"pair": "V1–V4", "distance_Å": 4.65, "neighbours": 1, "spins": "opposed", "J_meV": -7.7}, {"pair": "V1–V3", "distance_Å": 3.34, "neighbours": 1, "spins": "opposed", "J_meV": 7.7}, {"pair": "V1–V3", "distance_Å": 3.6, "neighbours": 1, "spins": "parallel", "J_meV": 25.3}, {"pair": "V1–V3", "distance_Å": 4.87, "neighbours": 1, "spins": "opposed", "J_meV": -8.2}, {"pair": "V2–V4", "distance_Å": 3.55, "neighbours": 1, "spins": "parallel", "J_meV": 42.9}, {"pair": "V2–V3", "distance_Å": 3.64, "neighbours": 1, "spins": "parallel", "J_meV": 20.7}, {"pair": "V1–V2", "distance_Å": 3.81, "neighbours": 1, "spins": "opposed", "J_meV": 7.6}, {"pair": "V1–V2", "distance_Å": 4.82, "neighbours": 1, "spins": "parallel", "J_meV": 3.2}, {"pair": "V3–V4", "distance_Å": 4.73, "neighbours": 1, "spins": "parallel", "J_meV": 7.8}]}, "ground_state": {"method": "r²SCAN", "program": "dft", "energy_above_hull_meV_per_atom": 22, "magnetic_order": "antiferromagnetic", "kind_of_order_is_decided_in_this_method": false}, "notes_on_the_results": {"notes": ["They are fitted to E = −Σ J e·e over pairs of unit vectors, so a positive J favours parallel spins. There are 16 couplings, out to 4.9 Å, which take in those of longer bonds. Of the couplings, 6 are too small to tell from none, and taken as none. The fit misses the energies by 1.2 meV per spin, where those energies span 48 meV per spin. So large a misfit could hide weak couplings that matter, so the results are rough.", "All of one atom's couplings add up to: V1 +32.2, V2 +59.1, V3 +54.3, V4 +61.4 meV. In such a sum each counts as positive where it favours this order. In the model, parallel spins lie 0.31 meV per spin above this order, with the structure held.", "Cooled in UppASD, the model ends in a spiral or canted state, 1.0 meV per spin below this order. That gain is 3.7% of the cooled state's energy. In that state the V1–V3 pairs at 3.34 Å that are opposed in this order have a mean cosine of +0.65, and the V1–V2 pairs at 3.81 Å that are opposed in this order have a mean cosine of +0.54. The gain is under twice what the fit misses its own energies by, so it doesn't show which state is really lower.", "In a classical Monte Carlo (UppASD) the cooled state orders at 50 K, against 213 K in mean field. Since that state isn't the collinear order that was calculated, neither of its temperatures is given as a value. Many other orders have almost the same energy, and the order in which the simulated sample began may only be frozen in, so the Monte Carlo's figure is an upper bound.", "The remaining notes are on the crystal's structure and ground state.", "The magnetic order is undecided, since the lowest states are too close to rank with confidence.", "The gap depends on the order: in r²SCAN and on the same k-points, another state, with a net moment of 4.0 μB per formula unit, has a gap that is 0.09 eV narrower.", "Without a U, the gap in r²SCAN of a compound with moments on an open d shell can be several times too narrow."]}, "run_times": {"this_property": ["r²SCAN single point, 23 runs (spin-polarised): from 17 s (19 atoms, 96 k-points) to 42 s (38 atoms, 54 k-points) on 16 vCPUs (AMD EPYC), summing to 11 min.", "UppASD, classical Heisenberg Monte Carlo temperature scan with the model's ground state (8 spins and 20 couplings per cell, supercells of some thousands of spins): 79 s on 16 vCPUs (Intel Xeon).", "Together these used 3.3 vCPU-hours."]}}